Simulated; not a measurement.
{"material": "amorphous SiO₂/largely crystalline HfO₂ with an oxide layer of 50% Ba and 50% Po", "family": "dipole layers between amorphous silica and largely crystalline hafnia", "design": {"dopant": "Ba", "codopant": "Po", "share": 50}, "added_cations_1e14_per_cm2": {"Ba": 3.63, "Po": 3.63}, "method": "Learned potentials made this structure. NEP89 quenched the two films, and PET-MAD relaxed them, and then, with every mass set to 25 u, melted the middle of the stack at 5000 K, held it at 3200 K for 4.5 ps, cooled it to 1400 K in 9 ps and then to 100 K, and relaxed it. r²SCAN at 500 eV (PAW, Γ point, dipole correction) then relaxed it for up to 12 steps, towards 0.12 eV/Å. Atoms tagged 0 stayed where the potentials put them, and those tagged 2 moved as one body. The undoped stacks' and crystalline oxides' values were calculated beforehand in the DFT code, with the same PAW files. A threshold shift is the vacuum step of a blank, which is the same stack with a layer of HfO₂, less this stack's.", "check_against_measurements": "This method missed its check: for six elements, differences between mean shifts were 0.32 V off, where 0.25 was allowed and predicting no change gives 0.44. That supports a large change's direction, and not its size. The other quantities are unchecked. No measured shift was compared for Ba. No measured shift was compared for Po.", "limits": "There is no silicon channel, gate metal or fixed charge, and the layer was put at the interface by hand. The potentials have no explicit long-range electrostatics. PET-MAD's energies favour large dipoles more than r²SCAN's do, so it probably exaggerates differences between layers. The slab's free faces can set its gap. The melt's height is fixed by an assumed volume for each oxide, which the added thickness mostly repeats.", "note": "This is one small glass. Its step scatters from glass to glass by 0.6 to 1.2 V, depending on the layer, so only the mean of many is a prediction. A state's shares are as the DFT code divides it among the atoms, and another division would give other shares.", "zero_of_the_shifts": "The blank only adds HfO₂ to HfO₂, which should shift nothing, yet its vacuum step lies 0.26 ± 0.05 V from that of the stack with no layer, for an unknown cause. So the zero of these shifts is unsure by about that much, and those from the blank were mostly more negative than the measured ones.", "threshold_shift_of_all_cells_V": {"mean": -1.152, "standard_error": 0.073, "cells": 127, "mean_from_the_stack_with_no_layer": -0.888}, "r2SCAN": {"vacuum_step_hafnia_less_silica_eV": -1.717, "slab_gap_eV": 3.457, "highest_filled_state_shares": {"O": 0.86, "Si": 0.03, "Hf": 0.01, "Ba": 0.0, "Po": 0.1}, "lowest_empty_state_shares": {"O": 0.47, "Si": 0.02, "Hf": 0.0, "Ba": 0.03, "Po": 0.48}, "threshold_shift_V": -0.227, "largest_force_left_eV_per_angstrom": 0.114, "dopants": {"Ba": {"effective_coordination_number": 6.99, "oxygen_bond_angstrom": 2.804, "share_of_its_oxygens_on_Si": 0.54, "share_of_its_oxygens_on_Hf": 0.58}, "Po": {"effective_coordination_number": 3.87, "oxygen_bond_angstrom": 2.085, "share_of_its_oxygens_on_Si": 0.69, "share_of_its_oxygens_on_Hf": 0.08}}, "Si_O_Si_bridges": 39, "oxygens_on_one_Si": 19, "O_O_bonds": 0}, "structure_from_the_learned_potentials": {"cell_angstrom": [10.5, 10.5, 30.0], "elements": "O O O O O Si Si O Si Si Si Si O O O O O O Si O O O Si O Si Si O Si Si O O O O O O Si O O O O Si O O O O Si Si Si O O O Si Si Si O O O O O O O Si O O O Si O O Si Si O O Hf Hf O Hf Hf O Hf O O O O O Hf O O O O Hf O O Hf Hf Hf Hf Hf O Hf O O Hf Hf O O O O O O O O Hf O O Hf O Hf O O O O O Hf O O Hf O O O O O Hf O O O O Hf O Hf O O O Hf O Ba Ba O Ba O Po O Ba O O O O Po Po O O Po O O O", "tags": "11100010101011010011110001001100010111001110101101010011110111000111000021212112221112111112212111112221211122222222222121111112212221112112122211111111111111111111", "positions_angstrom": [[7.816, 8.147, 12.157], [1.186, 7.955, 9.76], [6.066, 7.492, 17.343], [3.056, 2.138, 5.489], [9.836, 2.84, 7.781], [6.588, 8.017, 8.738], [6.7, 9.075, 17.075], [6.633, 6.939, 7.534], [2.745, 8.255, 9.536], [5.746, 5.693, 7.046], [8.363, 4.657, 13.452], [9.728, 3.36, 6.227], [9.388, 9.597, 10.638], [8.471, 10.246, 14.315], [7.892, 8.933, 8.584], [7.376, 0.647, 9.987], [4.562, 0.267, 6.656], [6.863, 2.815, 7.722], [6.771, 6.906, 11.804], [9.815, 4.145, 13.008], [7.312, 3.442, 13.875], [6.487, 7.205, 10.187], [1.737, 2.535, 6.322], [1.404, 1.349, 7.398], [3.181, 6.99, 6.902], [0.714, 7.956, 14.008], [0.522, 5.616, 8.731], [4.098, 9.515, 7.523], [0.559, 6.485, 10.099], [1.798, 2.972, 12.293], [2.936, 9.624, 8.674], [5.341, 8.984, 8.412], [10.031, 4.957, 6.352], [8.308, 9.02, 16.627], [1.696, 6.51, 6.5], [6.997, 2.049, 10.719], [3.388, 8.357, 11.06], [9.826, 0.685, 16.358], [3.284, 7.019, 8.536], [5.412, 4.876, 8.407], [9.291, 9.812, 15.621], [0.556, 1.744, 9.861], [7.613, 5.572, 12.316], [1.871, 3.975, 7.091], [5.492, 6.995, 12.743], [6.883, 3.196, 6.127], [5.991, 2.521, 13.565], [3.062, 9.242, 12.418], [3.531, 8.483, 6.4], [4.669, 3.356, 13.828], [0.426, 2.668, 5.367], [0.566, 1.547, 17.002], [5.512, 3.273, 8.522], [0.095, 1.511, 8.354], [2.262, 8.331, 13.576], [9.538, 6.916, 10.562], [0.848, 6.509, 14.688], [1.32, 5.646, 11.207], [6.562, 4.777, 5.997], [8.229, 3.047, 10.822], [0.166, 8.97, 15.201], [8.54, 10.178, 9.38], [9.449, 0.382, 8.256], [4.343, 6.039, 6.322], [8.344, 2.953, 5.519], [9.301, 8.233, 11.48], [5.687, 2.757, 10.025], [2.03, 0.847, 16.874], [0.892, 5.282, 7.192], [4.426, 1.811, 6.28], [4.299, 2.592, 7.703], [5.72, 2.302, 5.432], [7.389, 1.829, 24.203], [0.233, 2.667, 20.518], [2.136, 0.685, 24.623], [0.259, 8.44, 20.358], [3.888, 1.836, 24.203], [5.88, 7.084, 20.278], [0.122, 5.09, 15.969], [2.133, 5.939, 24.631], [0.385, 3.089, 22.624], [9.136, 8.378, 24.572], [7.456, 4.625, 19.159], [3.898, 1.549, 18.821], [3.878, 2.835, 20.515], [5.64, 0.685, 24.626], [3.87, 9.5, 18.909], [5.611, 9.593, 20.931], [2.255, 4.235, 20.959], [7.339, 2.904, 20.451], [6.907, 1.959, 18.671], [0.383, 5.614, 22.816], [3.883, 7.089, 24.201], [2.188, 0.302, 19.073], [9.136, 9.746, 23.094], [5.54, 5.446, 19.073], [7.418, 8.461, 20.501], [5.517, 4.319, 20.861], [9.362, 5.451, 19.353], [8.991, 1.81, 20.557], [9.133, 5.937, 24.633], [0.385, 1.832, 24.204], [5.637, 9.75, 23.098], [5.612, 1.751, 20.803], [5.635, 5.941, 24.63], [0.896, 9.261, 18.692], [3.586, 6.715, 19.228], [0.379, 4.071, 19.083], [7.388, 0.364, 22.805], [5.635, 3.127, 24.578], [9.136, 3.124, 24.586], [2.135, 9.752, 23.094], [2.132, 8.38, 24.566], [0.385, 8.34, 22.614], [7.386, 7.086, 24.203], [0.385, 0.367, 22.808], [9.135, 4.496, 23.111], [7.395, 3.086, 22.625], [5.632, 8.381, 24.572], [7.042, 9.346, 18.772], [3.886, 8.341, 22.614], [9.427, 5.579, 17.371], [2.104, 5.259, 19.128], [0.765, 6.558, 19.883], [2.072, 1.609, 20.646], [5.634, 0.45, 19.091], [8.888, 7.291, 19.89], [7.39, 8.336, 22.616], [3.885, 5.613, 22.817], [0.462, 1.552, 18.633], [3.889, 0.367, 22.81], [5.636, 4.501, 23.108], [2.137, 3.126, 24.578], [10.026, 1.583, 12.289], [8.703, 5.236, 14.938], [4.277, 9.921, 13.198], [0.384, 7.088, 24.2], [9.189, 4.292, 21.035], [4.052, 8.26, 20.46], [9.134, 0.68, 24.624], [9.142, 9.526, 21.003], [7.388, 5.613, 22.817], [2.133, 4.499, 23.107], [3.887, 3.089, 22.621], [3.332, 5.436, 12.727], [7.851, 2.889, 16.564], [1.786, 5.427, 17.129], [2.834, 8.12, 16.684], [2.009, 10.402, 11.934], [1.243, 1.303, 13.216], [5.79, 4.848, 17.027], [3.794, 3.028, 16.441], [6.322, 1.687, 12.183], [6.103, 8.716, 15.299], [6.055, 1.266, 14.654], [5.776, 10.426, 17.084], [6.01, 6.366, 15.528], [10.359, 3.358, 11.098], [0.39, 3.018, 16.254], [3.89, 4.148, 18.873], [6.416, 9.922, 13.663], [2.173, 9.286, 20.92], [10.337, 8.206, 12.706], [4.053, 6.305, 15.333]]}, "structure_after_r2SCAN": {"cell_angstrom": [10.5, 10.5, 30.0], "elements": "O O O O O Si Si O Si Si Si Si O O O O O O Si O O O Si O Si Si O Si Si O O O O O O Si O O O O Si O O O O Si Si Si O O O Si Si Si O O O O O O O Si O O O Si O O Si Si O O Hf Hf O Hf Hf O Hf O O O O O Hf O O O O Hf O O Hf Hf Hf Hf Hf O Hf O O Hf Hf O O O O O O O O Hf O O Hf O Hf O O O O O Hf O O Hf O O O O O Hf O O O O Hf O Hf O O O Hf O Ba Ba O Ba O Po O Ba O O O O Po Po O O Po O O O", "tags": "11100010101011010011110001001100010111001110101101010011110111000111000021212112221112111112212111112221211122222222222121111112212221112112122211111111111111111111", "positions_angstrom": [[7.777, 8.127, 12.135], [1.18, 7.965, 9.751], [6.022, 7.521, 17.12], [3.056, 2.138, 5.489], [9.836, 2.84, 7.781], [6.588, 8.017, 8.738], [6.624, 9.105, 16.839], [6.633, 6.939, 7.534], [2.738, 8.253, 9.522], [5.746, 5.693, 7.046], [8.377, 4.775, 13.348], [9.728, 3.36, 6.227], [9.317, 9.671, 10.653], [8.548, 10.205, 14.09], [7.892, 8.933, 8.584], [7.32, 0.662, 9.917], [4.562, 0.267, 6.656], [6.863, 2.815, 7.722], [6.769, 6.86, 11.734], [9.815, 4.111, 13.058], [7.277, 3.626, 13.855], [6.46, 7.208, 10.155], [1.737, 2.535, 6.322], [1.404, 1.349, 7.398], [3.181, 6.99, 6.902], [0.722, 7.958, 13.872], [0.522, 5.616, 8.731], [4.098, 9.515, 7.523], [0.506, 6.516, 10.075], [1.857, 3.015, 12.248], [2.936, 9.624, 8.674], [5.341, 8.984, 8.412], [10.031, 4.957, 6.352], [8.265, 9.146, 16.482], [1.696, 6.51, 6.5], [7.037, 2.081, 10.65], [3.4, 8.348, 11.028], [9.87, 0.722, 16.088], [3.284, 7.019, 8.536], [5.412, 4.876, 8.407], [9.3, 9.82, 15.452], [0.563, 1.787, 9.85], [7.689, 5.536, 12.077], [1.871, 3.975, 7.091], [5.51, 6.84, 12.69], [6.883, 3.196, 6.127], [6.056, 2.592, 13.497], [3.097, 9.294, 12.344], [3.531, 8.483, 6.4], [4.661, 3.305, 13.711], [0.426, 2.668, 5.367], [0.642, 1.537, 16.734], [5.512, 3.273, 8.522], [0.095, 1.511, 8.354], [2.255, 8.447, 13.508], [9.477, 6.991, 10.453], [0.91, 6.464, 14.412], [1.195, 5.663, 11.218], [6.562, 4.777, 5.997], [8.312, 3.025, 10.692], [0.137, 8.892, 15.106], [8.506, 10.2, 9.354], [9.449, 0.382, 8.256], [4.343, 6.039, 6.322], [8.344, 2.953, 5.519], [9.25, 8.268, 11.426], [5.7, 2.793, 10.031], [2.052, 0.748, 16.582], [0.892, 5.282, 7.192], [4.426, 1.811, 6.28], [4.299, 2.592, 7.703], [5.72, 2.302, 5.432], [7.291, 1.774, 23.954], [0.151, 2.631, 20.271], [2.038, 0.63, 24.373], [0.152, 8.354, 20.112], [3.79, 1.78, 23.953], [5.799, 7.021, 20.024], [0.102, 5.06, 15.681], [2.035, 5.884, 24.381], [0.288, 3.033, 22.375], [9.038, 8.323, 24.323], [7.359, 4.59, 18.953], [3.774, 1.437, 18.687], [3.765, 2.789, 20.291], [5.543, 0.63, 24.377], [3.788, 9.417, 18.71], [5.529, 9.518, 20.702], [2.162, 4.181, 20.71], [7.229, 2.875, 20.208], [6.665, 1.988, 18.407], [0.286, 5.559, 22.566], [3.786, 7.034, 23.951], [2.091, 0.205, 18.948], [9.039, 9.691, 22.844], [5.421, 5.376, 18.829], [7.344, 8.387, 20.236], [5.396, 4.259, 20.612], [9.291, 5.39, 19.088], [8.892, 1.787, 20.184], [9.036, 5.882, 24.384], [0.287, 1.776, 23.954], [5.54, 9.695, 22.848], [5.529, 1.689, 20.608], [5.538, 5.886, 24.38], [0.785, 9.207, 18.465], [3.512, 6.63, 19.008], [0.321, 4.01, 18.831], [7.291, 0.308, 22.556], [5.538, 3.072, 24.328], [9.039, 3.068, 24.336], [2.037, 9.697, 22.845], [2.035, 8.325, 24.317], [0.287, 8.285, 22.364], [7.289, 7.031, 23.953], [0.287, 0.312, 22.558], [9.038, 4.441, 22.862], [7.298, 3.031, 22.375], [5.534, 8.326, 24.323], [6.951, 9.366, 18.555], [3.789, 8.286, 22.365], [9.295, 5.238, 17.108], [2.019, 5.198, 18.853], [0.67, 6.472, 19.682], [1.953, 1.543, 20.482], [5.531, 0.379, 18.948], [8.8, 7.267, 19.509], [7.293, 8.28, 22.367], [3.787, 5.558, 22.568], [0.505, 1.532, 18.361], [3.792, 0.312, 22.561], [5.538, 4.446, 22.858], [2.04, 3.071, 24.328], [10.099, 1.576, 12.313], [8.685, 5.599, 14.697], [4.35, 9.931, 13.088], [0.286, 7.033, 23.95], [9.114, 4.25, 20.777], [3.985, 8.171, 20.234], [9.037, 0.625, 24.374], [9.044, 9.448, 20.759], [7.29, 5.558, 22.567], [2.035, 4.444, 22.857], [3.79, 3.034, 22.371], [3.262, 5.43, 12.732], [7.928, 2.962, 16.511], [1.556, 5.636, 16.933], [2.728, 8.143, 16.512], [2.088, 10.487, 11.832], [1.352, 1.338, 13.145], [5.746, 4.827, 16.804], [4.166, 2.415, 16.288], [6.46, 1.756, 12.149], [6.185, 8.772, 15.084], [6.193, 1.34, 14.584], [5.608, 10.412, 16.887], [5.937, 6.352, 15.369], [10.387, 3.35, 11.112], [0.524, 3.007, 15.971], [3.776, 4.056, 18.591], [6.508, 10.004, 13.522], [2.072, 9.244, 20.67], [10.35, 8.241, 12.582], [4.002, 6.397, 15.18]]}, "run_times": ["melt and quench of 2 cells with the learned potential PET-MAD, 64 runs (164 atoms): 2,503 to 6,316 s each on 4 vCPUs (AMD EPYC, Intel Xeon).", "r²SCAN relaxation, 127 runs (164 atoms): 469 to 2,619 s each on 16 vCPUs (AMD EPYC, Intel Xeon).", "HSE06 single point, 4 runs (164 atoms): 750 to 1,124 s each on 16 vCPUs (AMD EPYC, Intel Xeon)."]}